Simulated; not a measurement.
{"formula": "Mg2Fe12P7", "space_group": "Pm", "property": "plasma frequency and Fermi velocity", "method": {"name": "r²SCAN", "program": "The DFT code and BoltzTraP2 26.3.1", "known_error": "In our tests on 28 metals, its plasma frequencies missed the measured ones by 13% in the median and were mostly too high, most of all in the magnets Fe and FeSn, at 1.7 and 2.6 times the measured."}, "notes": ["BoltzTraP2 interpolated the bands from 592 irreducible k-points. The sums over the Fermi surface are at 300 K, without spin–orbit coupling. The plasma frequency is Drude's, unscreened. All electrons are taken to have one mean free path λ, which isn't calculated. Correlations that make electrons heavier are left out.", "These are the figures of the magnetic order that is given, and can change much with that order.", "The remaining notes are on the crystal's structure and ground state.", "r²SCAN puts the magnetic metals Cr, Fe and Co too low in energy beside many of their compounds, so one that has been made can seem unstable, most of all where that element is among its competing phases.", "r²SCAN can give a metal moments that are too large, or that the real one lacks, and can choose the wrong order."], "caution": "The crystal's structure or ground state is in some doubt; see the notes after the results.", "values": {"plasma_frequency_eV": 1.21, "rms_fermi_velocity_1e5_m_per_s": 1.29, "resistivity_times_mean_free_path_1e-16_ohm_m2": 47.2, "lowest_plasma_frequency_eV": 0.94, "highest_plasma_frequency_eV": 1.47, "resistivity_times_mean_free_path_along_best_axis_1e-16_ohm_m2": 34.0, "resistivity_times_mean_free_path_along_worst_axis_1e-16_ohm_m2": 67.9, "spin_polarisation_of_current_percent": -22}, "structure": {"cell": {"a": 9.285, "b": 3.414, "c": 9.372, "beta": 119.25}, "sites": [["Mg", "1a", 0, 0, 0], ["Mg", "1b", 0.3407, 0.5, 0.6671], ["Fe", "1a", 0.1012, 0, 0.7075], ["Fe", "1a", 0.2953, 0, 0.3821], ["Fe", "1a", 0.41, 0, 0.1731], ["Fe", "1a", 0.6114, 0, 0.8941], ["Fe", "1a", 0.7895, 0, 0.6041], ["Fe", "1a", 0.8314, 0, 0.2165], ["Fe", "1b", 0.0577, 0.5, 0.2787], ["Fe", "1b", 0.2296, 0.5, 0.942], ["Fe", "1b", 0.5322, 0.5, 0.4226], ["Fe", "1b", 0.5714, 0.5, 0.1126], ["Fe", "1b", 0.7155, 0.5, 0.7665], ["Fe", "1b", 0.9052, 0.5, 0.4771], ["P", "1a", 0.0917, 0, 0.4594], ["P", "1a", 0.3813, 0, 0.9181], ["P", "1a", 0.5416, 0, 0.6169], ["P", "1a", 0.6767, 0, 0.3355], ["P", "1b", 0.2551, 0.5, 0.1953], ["P", "1b", 0.7919, 0.5, 0.0411], ["P", "1b", 0.9581, 0.5, 0.7587]], "relaxed_in": "r²SCAN", "starting_structure": "a calculated one from the Alexandria database"}, "ground_state": {"method": "r²SCAN", "program": "dft", "energy_above_hull_meV_per_atom": 34, "magnetic_order": "ferrimagnetic"}, "notes_on_the_results": {"notes": ["The plasma frequency is 1.47 eV along b, 1.15 at 13° from c and 0.94 at 13° from the normal to the bc plane, with a root mean square of 1.21.", "The resistivity times λ is 34.0 × 10⁻¹⁶ Ω m² along b, 51.5 at 10° from the normal to the ab plane and 67.9 at 10° from a, with a harmonic mean of 47.2.", "The mean plasma frequency is 0.75 eV for the majority spin and 0.94 eV for the minority spin, which add in squares. In these sums the two spins have 0.16 and 0.26 states per eV and atom, with root-mean-square velocities of 1.31 and 1.27 × 10⁵ m/s. With one relaxation time, the current's spin polarisation is 22%, in favour of the minority spin.", "The remaining notes are on the crystal's structure and ground state.", "The crystal's relaxation began in space group P-6 with 21 atoms in the primitive cell, and didn't keep that symmetry.", "A non-collinear magnetic order, of which none was calculated, is likely to be lower."]}, "run_times": {"this_property": ["r²SCAN single point with band energies, 6 runs (21 atoms, 336 k-points, spin-polarised): from 93 s (bands at 80 k-points) to 4.1 min (bands at 296 k-points) on 16 vCPUs, summing to 17 min.", "BoltzTraP2, band interpolation and Boltzmann transport, 3 runs (21 atoms): from 5 s (16 bands, 80 irreducible k-points) to 6 s (17 bands, 592 irreducible k-points) on 4 vCPUs (Intel Xeon), summing to 16 s.", "Together these used 4.4 vCPU-hours."]}}